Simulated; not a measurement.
{"formula": "ScFe2GeC", "space_group": "Cmcm", "property": "electric field gradients and quadrupole couplings", "method": {"name": "r²SCAN", "program": "dft", "known_error": "In our tests on 74 crystals, none a known magnet or with a U, 83 quadrupole couplings lay typically 10% from the measured ones, but small ones can be far off, and in four salts with nearly degenerate d orbitals Fe's Mössbauer splittings were mostly 1.6 to 3 times too large."}, "notes": ["The gradients are for atoms at rest. Vzz is the tensor's principal value of largest size. A coupling is the size of eQVzz/h, for the isotope's tabulated quadrupole moment Q (Stone, IAEA, INDC(NDS)-0833, 2021).", "The gradients are those of the magnetic state, whose order, uneven filling of the orbitals or slight distortion can give a site a gradient or an asymmetry that the structure's symmetry forbids. Where it makes a site's atoms differ, the largest is given. An NQR line leaves out the hyperfine field of that order, which would split it.", "The remaining notes are on the crystal's structure and ground state.", "r²SCAN puts the magnetic metals Cr, Fe and Co too low in energy beside many of their compounds, so one that has been made can seem unstable, most of all where that element is among its competing phases.", "r²SCAN can give a metal moments that are too large, or that the real one lacks, and can choose the wrong order."], "caution": "Some of these results are doubtful; see the notes after them.", "structure": {"cell": {"a": 3.405, "b": 10.878, "c": 7.05}, "sites": [["Sc", "4c", 0, 0.4693, 0.25], ["Fe", "8f", 0, 0.1603, 0.0504], ["Ge", "4c", 0, 0.7413, 0.25], ["C", "4a", 0, 0, 0]], "relaxed_in": "r²SCAN", "starting_structure": "a calculated one from the Alexandria database"}, "values": {"sites": {"Sc": {"Vzz_1e21_V_per_m2": 2.73, "asymmetry": 0.08, "Vzz_axis": "along b", "isotope": "45Sc", "quadrupole_coupling_size_MHz": 14.5, "highest_NQR_line_MHz": 3.11}, "Fe": {"Vzz_1e21_V_per_m2": 3.18, "asymmetry": 0.99}, "Ge": {"Vzz_1e21_V_per_m2": -7.06, "asymmetry": 0.63, "isotope": "73Ge", "quadrupole_coupling_size_MHz": 33.4, "highest_NQR_line_MHz": 5.39}, "C": {"Vzz_1e21_V_per_m2": -2.67, "asymmetry": 0.21}}}, "ground_state": {"method": "r²SCAN", "program": "dft", "energy_above_hull_meV_per_atom": 59, "magnetic_order": "antiferromagnetic"}, "notes_on_the_results": {"notes": ["At Fe, Ge and C, a coarser mesh of k-points may change the gradient by up to a quarter, or by 0.04 × 10²¹ V/m² where it is small.", "Where the asymmetry is near 1, Vzz's sign and axis say little."]}, "run_times": {"this_property": ["r²SCAN single point with electric field gradients, 2 runs (20 atoms, spin-polarised): 63 s (330 k-points) and 2.0 min (728 k-points) on 16 vCPUs (AMD EPYC)."]}}